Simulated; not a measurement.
{"formula": "Hg2ZnF8", "space_group": "P-1", "property": "one free layer's structure and bands, and the energy to peel it off the crystal", "method": {"name": "r²SCAN+rVV10, with HSE06 for the gap that is marked so", "program": "dft", "known_error": "Layers with moments or a Hubbard U are all but untested against measurement, and in our tests of r²SCAN+rVV10 on others its exfoliation energies lay within the wide scatter of measurements for three crystals and 35% under the one measurement for a fourth, the gaps of 11 monolayers were on average a fifth narrower than tunnelling spectra give on a substrate (which itself narrows them), and the ionisation energies of three dichalcogenides were within 0.15 eV of the usual values on a substrate, so that with the narrow gaps their affinities came out 0.4 to 0.6 eV too large, while wide-gap BN's ionisation energy was 1.5 eV too small. Those tests were all without HSE06."}, "notes": ["The gap is called direct or indirect in the zone of the layer's magnetic cell.", "Here k is in the reciprocal vectors of the layer's cell.", "The layer's other figures leave out spin–orbit coupling.", "The free layer keeps the order of spins that it has within the crystal, and no other was tried.", "The layer was relaxed with about 14 Å of vacuum between its images, keeping its symmetry, and wasn't tested for distortions or unstable vibrations. Its cell is converged to about 0.3% by its stress, with any steps made between relaxations in fixed cells.", "The space group and the ground state are the bulk crystal's, as are the sizes of the errors in the later notes, though their warnings about the method hold for the layer too.", "The remaining notes are on the crystal's structure and ground state.", "r²SCAN+rVV10 can choose the wrong magnetic order, or give one to a crystal that really has none."], "caution": "Some of these results are doubtful; see the notes after them.", "values": {"exfoliation_energy_meV_per_Å2": 37.9, "exfoliation_energy_meV_per_atom": 106, "exfoliation_energy_without_relaxing_the_layer_meV_per_Å2": 53.2, "layer_band_gap_eV": 0.66, "layer_gap_is_direct": false, "layer_least_direct_gap_eV": 0.8, "layer_valence_top_at": "Γ", "layer_conduction_bottom_at": "k = (0.5, 0)", "layer_band_gap_hse06_eV": 1.99, "layer_band_gap_with_spin_orbit_eV": 0.64, "layer_ionisation_energy_eV": 8.18, "layer_electron_affinity_eV": 7.53, "layer_magnetic_order": "antiferromagnetic", "layer_thickness_between_outermost_nuclei_Å": 2.99, "layer_strain_when_freed_percent": {"least": -1.7, "greatest": 2.6}, "layer_spacing_in_the_crystal_Å": 4.71, "shortest_contact_between_layers_Å": 2.59}, "structure": {"free_layer": {"layer_group_in_its_standard_setting": "c2/m11", "cell": {"a": 5.733, "b": 11.015, "gamma": 100.58}, "columns": ["element", "x", "y", "height_Å", "moment_within_its_sphere_μB"], "atoms": [["Hg", 0.031, 0.6764, -1.088, -0.3], ["Hg", 0.531, 0.1764, -1.088, 0.3], ["Hg", 0.469, 0.8236, 1.088, -0.3], ["Hg", 0.969, 0.3236, 1.088, 0.3], ["Zn", 0.0, 0.0, 0.0, 0.0], ["Zn", 0.5, 0.5, 0.0, 0.0], ["F", 0.2061, 0.069, -1.493, 0.11], ["F", 0.7061, 0.5689, -1.493, -0.11], ["F", 0.3583, 0.785, -1.23, -0.18], ["F", 0.8583, 0.285, -1.23, 0.18], ["F", 0.3947, 0.3377, -0.97, 0.15], ["F", 0.8947, 0.8377, -0.97, -0.15], ["F", 0.2017, 0.5266, -0.967, -0.15], ["F", 0.7017, 0.0266, -0.967, 0.15], ["F", 0.2983, 0.9734, 0.967, -0.15], ["F", 0.7983, 0.4734, 0.967, 0.15], ["F", 0.1053, 0.1623, 0.97, 0.15], ["F", 0.6053, 0.6623, 0.97, -0.15], ["F", 0.1417, 0.715, 1.23, -0.18], ["F", 0.6417, 0.215, 1.23, 0.18], ["F", 0.2939, 0.431, 1.493, 0.11], ["F", 0.7939, 0.9311, 1.493, -0.11]], "relaxed_in": "r²SCAN+rVV10"}, "bulk_crystal": {"cell": {"a": 4.878, "b": 5.617, "c": 5.72, "alpha": 73.11, "beta": 77.11, "gamma": 78.67}, "sites": [["Hg", "2i", 0.2984, 0.3449, 0.3383], ["Zn", "1a", 0, 0, 0], ["F", "2i", 0.2355, 0.5899, 0.56], ["F", "2i", 0.2393, 0.6575, 0.0361], ["F", "2i", 0.2501, 0.0541, 0.6645], ["F", "2i", 0.2741, 0.1149, 0.1251]], "relaxed_in": "r²SCAN+rVV10", "starting_structure": "a calculated one from the Alexandria database"}}, "ground_state": {"method": "r²SCAN+rVV10", "program": "dft", "energy_above_hull_meV_per_atom": 35, "magnetic_order": "antiferromagnetic"}, "notes_on_the_results": {"notes": ["Where the edges lie is less sure than the gap, since other valleys may come close.", "In HSE06, by the DFT code, at the same positions and without spin–orbit coupling, the layer's gap is 1.99 eV. The crystal's gap in HSE06 is 1.60 eV.", "In the DFT code's r²SCAN+rVV10, the layer's gap is 0.64 eV with spin–orbit coupling and 0.66 eV without. The run with the coupling was started with the spins along the layer's normal.", "The cell given is the layer's magnetic one, with 2 times the area of its chemical cell.", "The shortest contact between the crystal's layers is Hg–F, which may be partly a chemical bond, unlike those in the van der Waals crystals of our tests.", "The remaining notes are on the crystal's structure and ground state.", "The crystal's relaxation began in space group C2/m with 11 atoms in the primitive cell, and didn't keep that symmetry.", "In r²SCAN+rVV10, a gap as narrow as this crystal's is often half the real one, or less."]}, "run_times": {"this_property": ["r²SCAN+rVV10 single point, 10 runs (22 atoms, spin-polarised): from 15 s (18 k-points, cell with vacuum) to 73 s (144 k-points) on 16 vCPUs, summing to 6.5 min.", "r²SCAN+rVV10 relaxation in a fixed cell, 6 runs (22 atoms, 18 k-points, spin-polarised, cell with vacuum): from 27 s (5 steps) to 55 s (4 steps) on 16 vCPUs, summing to 4.1 min.", "r²SCAN+rVV10 single point with band energies, 7 runs (22 atoms, spin-polarised, cell with vacuum): from 36 s (18 k-points, bands at 30 k-points) to 1.9 min (18 k-points, bands at 58 k-points) on 16 vCPUs (Intel Xeon), summing to 9.2 min.", "HSE06 single point with band energies (22 atoms, 6 k-points, bands at 2 k-points, spin-polarised, cell with vacuum): 49 s on 32 vCPUs (Intel Xeon).", "HSE06 single point with band energies (22 atoms, 30 k-points, bands at 4 k-points, spin-polarised): 3.5 min on 16 vCPUs (Intel Xeon).", "r²SCAN+rVV10+SOC single point with band energies (22 atoms, 12 k-points, bands at 13 k-points, cell with vacuum): 3.0 min on 16 vCPUs (Intel Xeon).", "Together these used 7.4 vCPU-hours."]}}